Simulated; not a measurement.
{"formula": "HfMnAs", "space_group": "P2_1/m", "property": "Bader charges", "method": {"name": "r²SCAN, with Bader's analysis of the density", "program": "our DFT code", "known_error": "In our tests on over 100 crystals, our DFT code's and VASP's mean charges of an element differed by 0.01 e in the median, and by about 0.3 e at most, in perchlorates, where our DFT code's match a calculation with all the electrons."}, "notes": ["Sites are numbered by element in the order of the structure's list, and are given only where an element's atoms differ by 0.05 e or more.", "A Bader charge is not an oxidation state: in a salt it's usually smaller, and in an alloy it also counts how the atoms share the space.", "Our own script averages the atoms' charges, and gives any maximum of the density on a bond between two like atoms of a non-metal or metalloid to those atoms.", "Electrons between the atoms, as in an electride, count as an atom's unless the density has a maximum there.", "The values leave out spin–orbit coupling.", "The remaining notes are on the crystal's structure and ground state.", "r²SCAN can give a metal moments that are too large, or that the real one lacks, and can choose the wrong order.", "r²SCAN's large moments on Mn made several metals' volumes over 5% too large in our tests."], "caution": "The crystal's structure or ground state is in some doubt; see the notes after the results.", "values": {"mean_charges_e": {"Hf": 1.43, "Mn": 0.18, "As": -1.62}, "charges_of_unlike_sites_e": {"Hf1": 1.46, "Hf2": 1.41, "Hf3": 1.43, "As1": -1.53, "As2": -1.7, "As3": -1.63}, "mean_basin_volumes_Å3": {"Hf": 14.4, "Mn": 13.0, "As": 20.5}}, "structure": {"cell": {"a": 6.714, "b": 3.676, "c": 11.649, "beta": 89.65}, "sites": [["Hf", "2e", 0.0399, 0.25, 0.2824], ["Hf", "2e", 0.5392, 0.25, 0.3831], ["Hf", "2e", 0.6534, 0.25, 0.0864], ["Mn", "2e", 0.0042, 0.25, 0.9146], ["Mn", "2e", 0.1338, 0.25, 0.5419], ["Mn", "2e", 0.6321, 0.25, 0.7959], ["As", "2e", 0.2465, 0.25, 0.0783], ["As", "2e", 0.2573, 0.25, 0.7482], ["As", "2e", 0.7574, 0.25, 0.5874]], "relaxed_in": "r²SCAN", "starting_structure": "a calculated one from the Open Quantum Materials Database"}, "ground_state": {"method": "r²SCAN", "program": "our DFT code", "energy_above_hull_meV_per_atom": 13, "magnetic_order": "ferrimagnetic"}, "notes_on_the_results": {"notes": ["The remaining notes are on the crystal's structure and ground state.", "Another structure of this formula, one built by analogy with a form of HfFeAs, in space group Pnma, lies 8 meV per atom below the crystal."]}, "run_times": {"this_property": ["Our DFT code, r²SCAN single point with Bader charges (18 atoms, 300 k-points, spin-polarised): 3.8 min on 16 vCPUs (Intel Xeon)."]}}